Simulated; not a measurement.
{"material": "amorphous Zn₅₀Ga₃₃In₁₇ oxide", "family": "amorphous oxide semiconductors", "design": {"base": "Zn", "second": "In", "second_percent": 17, "third": "Ga", "third_percent": 33, "fourth": null, "fourth_percent": 0}, "nominal_atomic_percent": {"Ga": 14.67, "In": 7.56, "O": 55.56, "Zn": 22.22}, "method": "One cell of this glass, which learned potentials quenched from the melt and DFT then relaxed. One cell's values scatter about the glass's. Springs kept the hot anions from pairing. So fast a quench leaves more disorder than a real glass has, and the composition may really crystallise or unmix. VASP then calculated the cells in r²SCAN+rVV10 at one k-point, without spin. A cell counts as relaxed if no force is over 0.15 eV/Å. A learned potential proposes how the ions follow a strain or a field, and directions in which it slides are pinned. That can leave one cell's modulus a fifth too high. The moduli are Voigt's averages, an upper bound. Neighbours are counted within 1.32 times the cation's usual distance to its three nearest anions, and their means are over the cations. The mean bond length averages each kind of bond's median. The formation energy is from the elements' crystals and molecules, whose runs had their own cutoff and k-meshes, with no correction. The electrons' responses are plain r²SCAN's. ε∞ is from our DFT code, by perturbation theory on a 3×3×3 mesh, with the cells as VASP had relaxed them. The ions' part of κ is VASP's, with Born charges from a finite field at one k-point. The spectrum is VASP's, of independent electrons on a 3×3×3 mesh, with the empty bands raised by HSE06's shift. Tauc's line is fitted where α is 30,000 to 200,000 per cm, and no gap is given where it ends well below the cells' lowest transitions. The index is at 633 nm, from our DFT code's ε∞, with that spectrum's dispersion.", "check_against_measurements": {"summary": "Against measurements on dense films and bulk glasses of oxides and oxynitrides, this method's mean error, and its root-mean-square error in a change, were: density 1% low and 5% (45 cases); Young's modulus 18% low and 21% (29 cases); index 1% high and 3% (34 cases); dielectric constant κ 3% low and 37% (76 cases); Tauc gap 13% low and 23% (31 cases, and 1 with no value). Over amorphous materials of all sorts, they were 1% high and 2% for 50 bond lengths, and 1% high and 13% for 53 coordination numbers. No formation energy or thermal conductivity was compared. Those cases had ε∞ from VASP's finite field at one k-point, so the index and κ with our DFT code's ε∞ haven't been compared with measurements.", "properties": {"density": {"bar": "met", "least_change_taken_as_resolved": "12%"}, "Young's modulus": {"bar": "missed, with an error in a change of 21% (23% among films), against a bar of 11% and 64% for predicting no change", "least_change_taken_as_resolved": "26%"}, "refractive index": {"bar": "missed, with an error in a change of 4.1% among films, against a bar of 3.5% and 19% for predicting no change", "least_change_taken_as_resolved": "7%"}, "dielectric constant κ": {"bar": "missed, with an error in a change of 37% (45% among films), against a bar of 15% and 90% for predicting no change", "least_change_taken_as_resolved": "57%"}, "mean bond length": {"bar": "missed, with an error in a change of 2.7% among films, against a bar of 2% and 22% for predicting no change", "least_change_taken_as_resolved": "4%"}, "mean coordination number": {"bar": "missed, with an error in a change of 13% (15% among films), against a bar of 10% and 69% for predicting no change", "least_change_taken_as_resolved": "17%"}}}, "atoms_in_the_cell": {"Ga": 14, "In": 8, "O": 55, "Zn": 22}, "density_g_per_cm3": 5.898, "youngs_modulus_gpa": 103.365, "mean_coordination": 4.705, "mean_bond_length_angstrom": 2.01, "formation_energy_ev_per_atom": -1.764, "static_dielectric_constant": 15.064, "refractive_index": 2.08, "bulk_modulus_gpa": 100.53, "shear_modulus_gpa": 38.899, "electronic_dielectric_constant": 4.127, "hse06_gap_between_levels_at_gamma_ev": 2.772, "failures": [], "structure_from_the_learned_potential": {"cubic_cell_side_angstrom": 10.619, "positions_angstrom": {"Ga": [[9.881, 9.151, 9.151], [1.845, 3.586, 10.089], [0.094, 4.728, 2.063], [4.501, 2.717, 8.46], [5.293, 9.537, 4.783], [8.641, 6.381, 6.334], [7.823, 9.157, 0.619], [2.488, 2.145, 2.27], [3.617, 5.835, 8.652], [1.743, 0.727, 8.502], [0.025, 8.235, 1.451], [0.413, 7.223, 4.238], [0.016, 0.174, 3.568], [5.356, 2.059, 3.718]], "In": [[0.654, 4.284, 6.698], [7.023, 0.539, 8.948], [2.762, 4.706, 4.328], [2.921, 1.605, 5.6], [7.642, 5.971, 1.252], [9.633, 1.266, 7.061], [2.693, 9.714, 2.739], [10.595, 1.019, 0.364]], "O": [[1.876, 0.194, 4.416], [10.044, 5.932, 7.42], [10.18, 8.836, 7.329], [0.286, 8.981, 3.19], [5.507, 9.661, 9.067], [1.564, 8.101, 5.453], [8.045, 9.087, 9.34], [7.092, 9.504, 4.302], [3.826, 0.718, 2.011], [7.51, 4.991, 5.919], [3.642, 5.57, 2.53], [3.328, 4.059, 9.009], [5.829, 5.211, 0.37], [0.402, 3.835, 8.775], [1.12, 0.816, 2.099], [0.928, 5.526, 4.937], [5.774, 3.808, 7.642], [2.448, 6.488, 7.477], [9.263, 7.292, 4.831], [1.98, 8.463, 1.211], [2.333, 9.594, 8.499], [3.617, 1.307, 7.647], [9.106, 1.326, 3.172], [4.835, 0.715, 4.879], [10.364, 0.362, 8.937], [7.391, 7.629, 6.765], [8.958, 4.512, 2.644], [5.398, 6.369, 8.381], [6.475, 7.896, 0.906], [6.026, 2.606, 2.076], [9.356, 2.609, 0.598], [0.895, 4.999, 0.395], [6.785, 6.183, 3.239], [2.513, 3.57, 6.106], [1.134, 1.054, 6.808], [4.362, 5.963, 5.195], [8.384, 5.265, 9.94], [4.275, 8.579, 3.546], [0.58, 6.527, 2.448], [6.917, 2.607, 4.694], [7.7, 0.274, 6.851], [8.202, 2.373, 8.276], [7.146, 0.303, 0.668], [9.786, 9.738, 0.604], [3.021, 3.316, 0.972], [1.768, 1.703, 10.031], [3.301, 6.779, 10.236], [9.728, 3.051, 5.85], [0.194, 7.675, 9.937], [4.64, 8.851, 6.356], [3.614, 2.799, 3.749], [9.755, 10.558, 5.247], [5.556, 1.93, 9.724], [1.037, 3.434, 3.032], [8.792, 7.744, 1.733]], "Zn": [[5.701, 5.578, 6.502], [3.35, 7.474, 5.952], [5.068, 7.158, 0.075], [10.283, 5.82, 9.484], [4.143, 9.986, 7.822], [2.155, 8.379, 9.901], [2.321, 6.351, 1.34], [6.406, 8.201, 8.258], [4.94, 6.754, 3.408], [7.371, 3.103, 6.62], [7.89, 7.872, 3.543], [8.472, 9.165, 6.211], [7.85, 0.716, 4.669], [6.552, 4.819, 9.204], [0.794, 7.374, 7.229], [7.893, 1.917, 1.657], [4.681, 4.122, 1.426], [5.223, 1.045, 0.779], [7.506, 4.501, 4.013], [9.949, 2.957, 3.945], [0.907, 9.833, 6.005], [9.178, 3.444, 9.525]]}}, "structure_relaxed_by_dft": {"cubic_cell_side_angstrom": 10.585, "positions_angstrom": {"Ga": [[9.83, 9.118, 9.126], [1.84, 3.553, 10.047], [0.077, 4.687, 2.012], [4.496, 2.708, 8.423], [5.294, 9.505, 4.813], [8.619, 6.352, 6.319], [7.786, 9.127, 0.644], [2.489, 2.146, 2.275], [3.603, 5.813, 8.616], [1.726, 0.73, 8.476], [0.034, 8.189, 1.429], [0.415, 7.205, 4.208], [0.022, 0.164, 3.555], [5.319, 2.024, 3.677]], "In": [[0.656, 4.272, 6.684], [6.999, 0.513, 8.936], [2.755, 4.709, 4.319], [2.908, 1.612, 5.588], [7.603, 5.937, 1.253], [9.586, 1.262, 7.044], [2.704, 9.693, 2.738], [10.555, 1.014, 0.383]], "O": [[1.876, 0.199, 4.411], [10.014, 5.907, 7.424], [10.141, 8.806, 7.304], [0.276, 8.937, 3.177], [5.451, 9.607, 9.114], [1.576, 8.084, 5.428], [7.991, 9.039, 9.322], [7.083, 9.475, 4.285], [3.885, 0.737, 2.076], [7.493, 4.962, 5.894], [3.628, 5.558, 2.518], [3.32, 4.038, 8.981], [5.81, 5.217, 0.343], [0.408, 3.746, 8.724], [1.149, 0.794, 2.088], [0.905, 5.502, 4.918], [5.753, 3.805, 7.596], [2.417, 6.416, 7.423], [9.235, 7.289, 4.825], [1.999, 8.458, 1.205], [2.284, 9.541, 8.417], [3.593, 1.292, 7.63], [9.097, 1.325, 3.14], [4.818, 0.711, 4.895], [10.308, 0.372, 8.919], [7.348, 7.596, 6.721], [8.903, 4.496, 2.615], [5.381, 6.361, 8.346], [6.407, 7.912, 0.998], [6.023, 2.637, 2.06], [9.392, 2.662, 0.63], [0.9, 4.99, 0.354], [6.757, 6.141, 3.233], [2.512, 3.57, 6.096], [1.113, 1.076, 6.784], [4.348, 5.945, 5.168], [8.36, 5.248, 9.909], [4.247, 8.552, 3.592], [0.583, 6.488, 2.419], [6.89, 2.579, 4.667], [7.644, 0.255, 6.844], [8.161, 2.356, 8.266], [7.153, 0.337, 0.667], [9.743, 9.711, 0.619], [3.015, 3.308, 0.967], [1.784, 1.66, 10.033], [3.291, 6.779, 10.182], [9.679, 3.044, 5.838], [0.191, 7.659, 9.934], [4.679, 8.794, 6.4], [3.605, 2.807, 3.75], [9.718, 10.529, 5.234], [5.544, 1.913, 9.685], [1.033, 3.418, 3.011], [8.766, 7.685, 1.715]], "Zn": [[5.697, 5.585, 6.461], [3.35, 7.458, 5.934], [5.072, 7.189, 0.023], [10.247, 5.81, 9.455], [4.125, 9.966, 7.829], [2.151, 8.366, 9.861], [2.325, 6.332, 1.315], [6.328, 8.195, 8.174], [4.928, 6.745, 3.378], [7.352, 3.085, 6.593], [7.861, 7.829, 3.523], [8.445, 9.126, 6.152], [7.828, 0.725, 4.635], [6.543, 4.803, 9.156], [0.798, 7.355, 7.195], [7.884, 1.98, 1.645], [4.672, 4.129, 1.408], [5.229, 1.046, 0.777], [7.461, 4.458, 3.992], [9.924, 2.951, 3.942], [0.916, 9.806, 6.006], [9.158, 3.427, 9.489]]}}, "run_times": ["r²SCAN response to a field in our DFT code, 3 runs (99 atoms): 27 to 31 s each on one H100."]}